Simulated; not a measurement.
{"property": "hyperfine couplings of a paramagnetic defect, as ESR and ENDOR would see them", "host": "rutile TiO₂", "formula": "TiO2", "defect": "Ru on a site of Ti", "symbol": "Ru_Ti", "charge": 3, "spin_S": "1/2", "method": "Every coupling is calculated by DFT, and not measured, in the plane-wave PAW program VASP 6.6.1 (a patched build), with the tensors as in Szász, Hornos, Marsman and Gali (Phys. Rev. B 88, 075202). Each is under its method's name: the screened hybrid HSE06; DD-PBE0, an unscreened hybrid with a share of 1/ε∞ = 0.143 of exact exchange (with ε∞ from r²SCAN in our DFT code); the meta-GGA r²SCAN; or the GGA PBEsol. With less exact exchange a trapped carrier tends to spread further. The cell has 144 sites, on r²SCAN's lattice from our DFT code, with the Γ point alone, a cutoff of 400 eV and the PAW files O, Ru_sv_GW and Ti_sv. The starting structure and the spin came from an earlier search over sites, shapes and spins, in r²SCAN and HSE06 in our DFT code. HSE06 relaxed it at that spin, aiming at forces under 0.05 eV/Å. Each method was then made self-consistent at that one structure and spin, from HSE06's orbitals. The contact term includes VASP's perturbative term for the core's polarisation at O, Ru and Ti, which VASP finds with a GGA's potential in every method. The calculation is scalar-relativistic, with no spin–orbit coupling, and so has no g shift and no orbital term. It has no vibrations either. Nuclear spins, moments and abundances are from EasySpin's table, after Stone (IAEA INDC(NDS)-0658 and 0650).", "lab_check": "For transition-metal guests' own nuclei, the method missed its check against 28 measured couplings: HSE06's median error in a coupling's size was 39%, with 8 within 30%. DD-PBE0's was 39%, r²SCAN's 51% and PBEsol's 48%. Even the 16 d³ and d⁵ ions of V to Fe, which have little orbital moment, were all too small in size in HSE06, by 30 to 57%. The 5 d⁷ and d⁸ ions of Co, Ni and Cu, whose orbital term is left out, were all too large, by 15 to 216%. For nuclei other than transition-metal guests' own, the method passed its check against 73 measured couplings of 45 centres: HSE06's median error in a coupling's size was 7%, with 65 within 30%. DD-PBE0's was 7%, r²SCAN's 10% and PBEsol's 19%. HSE06's median error in 16 measured quadrupole couplings' sizes was 8%, and 58 of 71 centres had the point group of their source's model. Signs weren't checked, and many of the measured values were read from abstracts or from others' tables. Another 8 measured centres have no finished calculation.", "known_error": "In tests in HSE06 on a few centres, the largest coupling of the atom with the most spin changed by up to 7% in a cell twice as large (5 centres, in SiC, AlN, Si₃N₄ and HfO₂), by up to 3% with a higher cutoff and finer grids (9 centres), and by under 1% when relaxed further (10). In the first two of those tests, weaker couplings changed by up to 11% and 6%. All of those were at the Γ point. For five more centres in smaller cells of InGaZnO₄, In₂O₃ and ZnO, three of them at a mean-value point, the higher cutoff and finer grids changed none by over 4%. In narrower gaps the spin reaches further, and the errors are larger: for Se⁺ in Si, in PBEsol, 512 sites on a mesh changed the nearest Si's coupling by about 20%, and a weaker one by over a factor of two. Each PAW file was tested on a few small radicals or free ions, against all-electron X2C in PySCF in the same functional, with the coupling's operator by our own code. Each isotope below has VASP's error in a for the worst test with s-like spin, and for the worst with pure p or d spin, whose a comes from polarisation alone, where there was such a test. Those errors are percentages of the all-electron HSE06 value, and a positive one lies on the side away from zero. With p or d spin, much of r²SCAN's and PBEsol's difference from HSE06 in a is this error in the core's treatment, so b and the atoms' spins compare the functionals more fairly. The field gradients weren't tested in that way. Quadrupole couplings of B, Zn, Ga, Ge and In may be somewhat off. Searching 47 defects again, with three times the random moves, found a state that was over 0.1 eV lower at 5 of their 154 stable charges (3%), all in oxides.", "definitions": "Couplings are for H = S·A·I, with the state's whole spin S, and include the sign of the isotope's magnetic moment. The isotropic part a is the contact term. The axial part b is half of the dipolar principal value of largest size, so an axial tensor has a + 2b along its axis and a − b across it. At g = 2, 28.0 MHz splits a line by 1 mT. Vzz is the electric field gradient's principal value of largest size, and η is |Vxx − Vyy|/|Vzz|. In the methods other than HSE06, b and Vzz are from the principal values whose axes lie nearest to HSE06's. An atom's spin is the net spin, in electrons, of all the space that is nearer to it than to any other atom, so a vacancy's is shared among its neighbours. The parts by angular momentum are those within its PAW sphere, which misses much of a diffuse orbital and can take in some of a neighbour's. Places are in Å from the defect's middle. They and the axes are in the Cartesian frame of the primitive cell below. A small v is a vacancy.", "notes": ["Spin lies in the d shell of Ru. Except in high-spin d⁵ and octahedral d³, the missing orbital term can change its couplings by up to a factor of three, or even their sign.", "The quadrupole coupling of Ru may be somewhat off, through its PAW file."], "structure_in_HSE06": {"in_words": "One Ru lies on a 6-fold site of Ti, with 6 O at 1.74 to 2.13 Å.", "atoms_as_element_x_y_z_spin": ["Ru 0.00 0.00 0.00 0.75", "O -1.23 1.23 0.00 0.01", "O -0.74 -1.00 -1.36 0.05", "O 1.00 0.74 -1.36 0.05", "O -0.74 -1.00 1.36 0.05", "O 1.00 0.74 1.36 0.05", "O 1.51 -1.50 0.00 0.00"]}, "spin_on_all_atoms_by_element": {"HSE06": {"O": 0.21, "Ru": 0.75, "Ti": 0.04}, "DD-PBE0": {"O": 0.27, "Ru": 0.68, "Ti": 0.05}, "r²SCAN": {"O": 0.24, "Ru": 0.7, "Ti": 0.06}, "PBEsol": {"O": 0.34, "Ru": 0.6, "Ti": 0.07}}, "isotopes": {"¹⁰¹Ru": {"I": "5/2", "γ/2π_MHz/T": -2.195, "Q_barn": 0.46, "natural_abundance_percent": 17.06, "tests_on_radicals": {"with pure d spin": {"all_electron_a_in_HSE06_MHz": 149, "VASP's_error_percent": {"HSE06": 1, "r²SCAN": 4, "PBEsol": 0}}}}, "¹⁷O": {"I": "5/2", "γ/2π_MHz/T": -5.774, "Q_barn": -0.0256, "natural_abundance_percent": 0.038, "tests_on_radicals": {"with s-like spin": {"all_electron_a_in_HSE06_MHz": -275, "VASP's_error_percent": {"HSE06": 3, "r²SCAN": 15, "PBEsol": 6}}, "with pure p spin": {"all_electron_a_in_HSE06_MHz": -58.8, "VASP's_error_percent": {"HSE06": 5, "r²SCAN": 69, "PBEsol": 19}}, "VASP's_error_in_b_in_HSE06_percent": 2}}, "⁴⁷Ti": {"I": "5/2", "γ/2π_MHz/T": -2.404, "Q_barn": 0.302, "natural_abundance_percent": 7.44, "tests_on_radicals": {"with pure d spin": {"all_electron_a_in_HSE06_MHz": 54.8, "VASP's_error_percent": {"HSE06": 21, "r²SCAN": -7}}, "with s-like spin": {"all_electron_a_in_HSE06_MHz": -40.1, "VASP's_error_percent": {"HSE06": -18, "r²SCAN": 28, "PBEsol": -20}}, "VASP's_error_in_b_in_HSE06_percent": 6}}}, "about_the_shells": "No symmetry was imposed on the runs. The approximate point group has those of the crystal's operations that keep the nearby atoms within 0.07 Å (0.2 Å in a flexible network, if its bonds match), and the main spins and their couplings within 15%, in HSE06 or on a mesh if one was run. Spins and tensors are averaged over it, since the supercell and its k-point often have less symmetry than the defect. Where they split like nuclei by more than that, the group found is too low. A shell is the nuclei of one element that lie about as far from the defect's middle and whose principal values match within about 5% of the largest, by symmetry or by chance. Its values are their mean, and its place, neighbours and axis are those of one of them. Only the defect's own atoms, those with the most spin and the most strongly coupled are given, and none that lies nearly as close to the defect's image in the next cell. The values are for one frozen structure, whose spin can be gathered on fewer atoms than ESR finds. A real centre that hops or tunnels between like distortions shows their average, and one on another of the host's sites may differ.", "approximate_point_group": "Cs", "shells": [{"nucleus": "¹⁰¹Ru", "count": 1, "role": "the defect's own and the one with the most spin in HSE06", "place_Å": "0.00 0.00 0.00", "neighbours": "6 O at 1.74 to 2.13 Å", "spin_on_each_atom": {"HSE06": 0.748, "DD-PBE0": 0.681, "r²SCAN": 0.699, "PBEsol": 0.596}, "spin_in_its_sphere_in_HSE06": {"s": 0.003, "p": 0.002, "d": 0.749}, "isotropic_a_MHz": {"HSE06": 71.1, "DD-PBE0": 62.8, "r²SCAN": 66.1, "PBEsol": 42.8}, "core's_part_of_a_in_HSE06_MHz": 23.4, "axial_b_MHz": {"HSE06": 32.1, "DD-PBE0": 31.4, "r²SCAN": 29.0, "PBEsol": 29.6}, "principal_values_in_HSE06_MHz": [135, 40.0, 38.0], "axis_of_b_in_HSE06": "-0.71 0.71 0.00", "quadrupole_coupling_eQVzz/h_MHz": {"HSE06": 270, "DD-PBE0": 267, "r²SCAN": 260, "PBEsol": 263}, "η_in_HSE06": 0.11}, {"nucleus": "¹⁷O", "count": 4, "place_Å": "-0.74 -1.00 1.36", "from_the_nearest_atom_with_the_most_spin_Å": 1.84, "neighbours": "1 Ru at 1.84 Å and 2 Ti at 2.11 to 2.14 Å", "spin_on_each_atom": {"HSE06": 0.05, "DD-PBE0": 0.067, "r²SCAN": 0.065, "PBEsol": 0.08}, "spin_in_its_sphere_in_HSE06": {"p": 0.035}, "isotropic_a_MHz": {"HSE06": -1.86, "DD-PBE0": -1.6, "r²SCAN": -6.51, "PBEsol": -0.77}, "core's_part_of_a_in_HSE06_MHz": 6.46, "axial_b_MHz": {"HSE06": -16.9, "DD-PBE0": -15.8, "r²SCAN": -15.5, "PBEsol": -14.4}, "principal_values_in_HSE06_MHz": [-35.7, 22.8, 7.29], "axis_of_b_in_HSE06": "0.50 0.55 0.67", "quadrupole_coupling_eQVzz/h_MHz": {"HSE06": -4.0, "DD-PBE0": -3.64, "r²SCAN": -3.51, "PBEsol": -3.08}, "η_in_HSE06": 0.54}, {"nucleus": "⁴⁷Ti", "count": 2, "place_Å": "0.11 -0.12 3.08", "from_the_nearest_atom_with_the_most_spin_Å": 3.09, "neighbours": "6 O at 1.84 to 2.11 Å", "spin_on_each_atom": {"HSE06": 0.011, "DD-PBE0": 0.013, "r²SCAN": 0.015, "PBEsol": 0.018}, "spin_in_its_sphere_in_HSE06": {"s": 0.002, "p": 0.006, "d": 0.005}, "isotropic_a_MHz": {"HSE06": -9.78, "DD-PBE0": -9.99, "r²SCAN": -11.6, "PBEsol": -10.2}, "core's_part_of_a_in_HSE06_MHz": 0.36, "axial_b_MHz": {"HSE06": -1.72, "DD-PBE0": -1.82, "r²SCAN": -1.78, "PBEsol": -1.99}, "principal_values_in_HSE06_MHz": [-13.2, -8.52, -7.61], "axis_of_b_in_HSE06": "0.00 0.00 1.00", "quadrupole_coupling_eQVzz/h_MHz": {"HSE06": 15.5, "DD-PBE0": 14.6, "r²SCAN": 14.7, "PBEsol": 12.7}, "η_in_HSE06": 0.16}, {"nucleus": "¹⁷O", "count": 2, "place_Å": "-1.28 -3.33 0.00", "from_the_nearest_atom_with_the_most_spin_Å": 3.56, "neighbours": "3 Ti at 1.93 to 2.03 Å", "spin_on_each_atom": {"HSE06": 0.008, "DD-PBE0": 0.01, "r²SCAN": 0.01, "PBEsol": 0.014}, "spin_in_its_sphere_in_HSE06": {"p": 0.007}, "isotropic_a_MHz": {"HSE06": -1.28, "DD-PBE0": -1.21, "r²SCAN": -1.72, "PBEsol": -1.02}, "core's_part_of_a_in_HSE06_MHz": 1.22, "axial_b_MHz": {"HSE06": -1.67, "DD-PBE0": -1.97, "r²SCAN": -1.91, "PBEsol": -2.35}, "principal_values_in_HSE06_MHz": [-4.63, 0.48, 0.3], "axis_of_b_in_HSE06": "0.62 0.78 0.00", "quadrupole_coupling_eQVzz/h_MHz": {"HSE06": -1.52, "DD-PBE0": -1.39, "r²SCAN": -1.27, "PBEsol": -1.16}, "η_in_HSE06": 0.84}, {"nucleus": "¹⁷O", "count": 1, "place_Å": "-1.23 1.23 0.00", "from_the_nearest_atom_with_the_most_spin_Å": 1.74, "neighbours": "1 Ru at 1.74 Å and 2 Ti at 2.19 to 2.20 Å", "spin_on_each_atom": {"HSE06": 0.006, "DD-PBE0": -0.009, "r²SCAN": -0.01, "PBEsol": -0.014}, "isotropic_a_MHz": {"HSE06": -1.28, "DD-PBE0": -0.28, "r²SCAN": -0.5, "PBEsol": 0.23}, "core's_part_of_a_in_HSE06_MHz": 0.24, "axial_b_MHz": {"HSE06": 1.93, "DD-PBE0": 0.23, "r²SCAN": 0.49, "PBEsol": -0.67}, "principal_values_in_HSE06_MHz": [-3.72, -2.71, 2.59], "axis_of_b_in_HSE06": "-0.70 0.71 0.00", "quadrupole_coupling_eQVzz/h_MHz": {"HSE06": -2.87, "DD-PBE0": -2.71, "r²SCAN": -2.63, "PBEsol": -2.44}, "η_in_HSE06": 0.31}, {"nucleus": "⁴⁷Ti", "count": 4, "place_Å": "2.53 2.22 -1.47", "from_the_nearest_atom_with_the_most_spin_Å": 3.68, "neighbours": "6 O at 1.88 to 2.14 Å", "spin_on_each_atom": {"HSE06": 0.003, "DD-PBE0": 0.003, "r²SCAN": 0.004, "PBEsol": 0.004}, "spin_in_its_sphere_in_HSE06": {"p": 0.001, "d": 0.002}, "isotropic_a_MHz": {"HSE06": -1.81, "DD-PBE0": -1.98, "r²SCAN": -2.22, "PBEsol": -2.34}, "core's_part_of_a_in_HSE06_MHz": 0.07, "axial_b_MHz": {"HSE06": -0.28, "DD-PBE0": -0.29, "r²SCAN": -0.31, "PBEsol": -0.31}, "principal_values_in_HSE06_MHz": [-2.37, -1.56, -1.52], "axis_of_b_in_HSE06": "0.71 0.68 -0.17", "quadrupole_coupling_eQVzz/h_MHz": {"HSE06": 25.5, "DD-PBE0": 24.1, "r²SCAN": 24.0, "PBEsol": 21.9}, "η_in_HSE06": 0.97}, {"nucleus": "¹⁷O", "count": 4, "place_Å": "1.01 0.77 -4.42", "from_the_nearest_atom_with_the_most_spin_Å": 4.6, "neighbours": "3 Ti at 1.84 to 2.01 Å", "spin_on_each_atom": {"HSE06": 0.003, "DD-PBE0": 0.003, "r²SCAN": 0.003, "PBEsol": 0.003}, "spin_in_its_sphere_in_HSE06": {"p": 0.002}, "isotropic_a_MHz": {"HSE06": -0.89, "DD-PBE0": -0.95, "r²SCAN": -1.08, "PBEsol": -1.17}, "core's_part_of_a_in_HSE06_MHz": 0.34, "axial_b_MHz": {"HSE06": -0.56, "DD-PBE0": -0.61, "r²SCAN": -0.62, "PBEsol": -0.68}, "principal_values_in_HSE06_MHz": [-2.01, -0.35, -0.29], "axis_of_b_in_HSE06": "-0.41 -0.33 0.85", "quadrupole_coupling_eQVzz/h_MHz": {"HSE06": 1.77, "DD-PBE0": 1.54, "r²SCAN": 1.46, "PBEsol": 1.14}, "η_in_HSE06": 0.8}, {"nucleus": "¹⁷O", "count": 4, "place_Å": "-3.58 -3.84 1.48", "from_the_nearest_atom_with_the_most_spin_Å": 5.45, "neighbours": "3 Ti at 1.88 to 1.99 Å", "spin_on_each_atom": {"HSE06": 0.001, "DD-PBE0": 0.001, "r²SCAN": 0.001, "PBEsol": 0.001}, "isotropic_a_MHz": {"HSE06": -1.57, "DD-PBE0": -1.79, "r²SCAN": -1.82, "PBEsol": -2.27}, "core's_part_of_a_in_HSE06_MHz": 0.03, "axial_b_MHz": {"HSE06": -0.18, "DD-PBE0": -0.2, "r²SCAN": -0.21, "PBEsol": -0.21}, "principal_values_in_HSE06_MHz": [-1.93, -1.42, -1.35], "axis_of_b_in_HSE06": "0.87 0.46 -0.19", "quadrupole_coupling_eQVzz/h_MHz": {"HSE06": 1.74, "DD-PBE0": 1.49, "r²SCAN": 1.39, "PBEsol": 1.07}, "η_in_HSE06": 0.71}], "agreement_between_methods": {"about": "Each is against HSE06. The overlap is 1 − Σ|s − s′|/Σ(|s| + |s′|) over all atoms, and is 1 where their spins are the same. The counts and the mean are over the shells above that have a principal value of 5 MHz or more in HSE06, and the mean is of the changes' sizes, in the principal value whose axis lies nearest to that of HSE06's largest.", "DD-PBE0": {"overlap_of_the_atoms'_spins": 0.92, "shells_with_the_same_sign_of_a": "3 of 3", "same_strongest_shell": true, "mean_change_in_the_largest_principal_value_percent": 6}, "r²SCAN": {"overlap_of_the_atoms'_spins": 0.93, "shells_with_the_same_sign_of_a": "3 of 3", "same_strongest_shell": true, "mean_change_in_the_largest_principal_value_percent": 9}, "PBEsol": {"overlap_of_the_atoms'_spins": 0.83, "shells_with_the_same_sign_of_a": "3 of 3", "same_strongest_shell": true, "mean_change_in_the_largest_principal_value_percent": 16}}, "host_crystal": {"space_group": "P4_2/mnm", "primitive_cell_Å": ["0.0000 0.0000 2.9532", "4.5962 0.0000 0.0000", "0.0000 4.5962 0.0000"], "supercell_matrix": [[3, 0, 2], [-3, 2, 0], [-3, 0, 2]], "nearest_image_Å": 12.8}, "run_times": ["a rough start in PBEsol or PBEsol+U, an HSE06 relaxation, and the couplings in HSE06 and then in the three other methods, in VASP (144 atoms): 12,364 s on 16 vCPUs (Intel Xeon)."]}